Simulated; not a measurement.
{"formula": "LiY2IrO6", "space_group": "P2_1/c", "property": "effective masses", "method": {"name": "r²SCAN without spin–orbit coupling or phonons, as the bare bands' conductivity masses, averaged over each edge's carriers at 300 K", "program": "The DFT code and BoltzTraP2 26.3.1"}, "notes": ["A carrier's mass is the harmonic mean over directions.", "The distance to the next band is the least at one k-point, among the states within 0.1 eV of the edge.", "Spin–orbit coupling on its heavy atoms can change the masses markedly.", "The moments are held in their order, which a real crystal may have lost at 300 K. Another order, even of nearly the same energy, can halve or double a heavy mass.", "Values are capped at 50 mₑ. A heavier mass is only rough, and the interpolation's noise can make it far too light.", "The remaining notes are on the crystal's structure and ground state.", "The magnetic orders were compared without spin–orbit coupling, which is strong on Ir, and can change which is lowest.", "r²SCAN can choose the wrong magnetic order, or give one to a crystal that really has none."], "caution": "Some of these results are doubtful; see the notes after them.", "values": {"electron_mass_mₑ": 6.6, "electron_masses_by_direction_mₑ": {"at 7° from the normal to the ab plane": 3.1, "at 7° from a": 12, "along b": 23}, "electron_density_of_states_mass_mₑ": 4.9, "effective_density_of_conduction_states_at_300_K_per_cm3": 2.7e+20, "distance_to_the_next_conduction_band_of_its_spin_eV": 0.0, "hole_mass_mₑ": 8.0, "hole_masses_by_direction_mₑ": {"at 16° from [10−1]": 3.5, "at 19° from [101]": 13, "along b": "over 50"}, "hole_density_of_states_mass_mₑ": 9.7, "effective_density_of_valence_states_at_300_K_per_cm3": 7.6e+20, "distance_to_the_next_valence_band_of_its_spin_eV": 0.0}, "structure": {"cell": {"a": 5.26, "b": 5.653, "c": 9.079, "beta": 123.18}, "sites": [["Li", "2a", 0, 0, 0], ["Y", "4e", 0.2228, 0.0801, 0.7438], ["Ir", "2d", 0.5, 0, 0.5], ["O", "4e", 0.1334, 0.1847, 0.4428], ["O", "4e", 0.2718, 0.7097, 0.439], ["O", "4e", 0.369, 0.0428, 0.2507]], "relaxed_in": "r²SCAN", "starting_structure": "a guess, made by putting other elements into another crystal's structure, and relaxing or resizing it with learned potentials"}, "ground_state": {"method": "r²SCAN", "program": "dft", "energy_above_hull_meV_per_atom": 6, "magnetic_order": "antiferromagnetic"}, "notes_on_the_results": {"notes": ["Holes: 3.52 mₑ at 16° from [10−1], 12.6 at 19° from [101] and 94 along b, with a harmonic mean of 8.02. Their density-of-states mass, with all bands and valleys, is 9.68 mₑ. At the edge's own wavevector, the next band of its spin lies 0.14 eV lower. Among the states within 0.1 eV of the edge, that vertical distance falls to zero.", "The gap of these bands, 0.33 eV, is well under HSE06's, 1.53, but HSE06 can overstate the gaps of such compounds, so either may be the nearer.", "The real crystal may be a metal, without these band edges.", "The magnetic cell is twice as large as the crystal's primitive cell. That folds the bands, so the next band can be the same one, brought from another wavevector.", "The remaining notes are on the crystal's structure and ground state.", "The ground state's band edges weren't searched for again with spin–orbit coupling, so its gap with that may be too wide.", "Without a U, the gap in r²SCAN of a compound with moments on an open d shell can be several times too narrow.", "By the formula's charges, its Ir has four 5d electrons, and in an octahedron spin–orbit coupling usually leaves such an ion with no moment (J = 0). So the real crystal may well have no moments on Ir, and no order of them. In our tests K₂OsBr₆ and Ba₂YIrO₆ kept their moments even with the coupling, though both are really non-magnetic (Warzanowski et al., doi:10.1103/PhysRevB.108.125120, 2023; and Hammerath et al., arXiv:1707.06027, 2017)."], "on_the_method": {"known_error": "We have no test on magnets or on bands as narrow as its electrons' and holes', whose masses depend strongly on the functional, and whose real carriers often hop as small polarons."}}, "run_times": {"this_property": ["r²SCAN single point with band energies, 6 runs (40 atoms, 240 k-points, spin-polarised): from 50 s (bands at 1 k-point) to 14 min (bands at 320 k-points) on 16 vCPUs, summing to 31 min.", "BoltzTraP2, band interpolation and Boltzmann transport (40 atoms, 16 bands, 357 irreducible k-points): 7 s on 4 vCPUs (AMD EPYC).", "Together these used 8.2 vCPU-hours."]}}